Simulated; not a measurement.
{"molecule": "BMe3", "what": "The cross section and rate for the ionisation of trimethylborane by electrons, with its polarisability, in the gas", "formula": "C3H9B", "ligands": {"Me": "methyl"}, "about": "Each species is calculated as one molecule in vacuum, in its lowest form found. Molecules are chosen to fill series, and some have never been made.", "series": ["The ions of MMe3, in the gas", "The ions of BMe2X, in the gas", "The ions of BX3, in the gas", "The ions of BH₃₋ₙMeₙ, in the gas", "The ions of BMeₙ, in the gas", "The ions of BMe₃₋ₙEtₙ, in the gas", "The ions of BMe₃₋ₙ(iPr)ₙ, in the gas", "The ions of BMe₃₋ₙFₙ, in the gas", "The ions of BMe₃₋ₙClₙ, in the gas", "The ions of BMe₃₋ₙBrₙ, in the gas", "The ions of BMe₃₋ₙIₙ, in the gas", "The ions of BMe₃₋ₙ(NCO)ₙ, in the gas", "The ions of BMe₃₋ₙ(NH2)ₙ, in the gas", "The ions of BMe₃₋ₙ(NHMe)ₙ, in the gas", "The ions of BMe₃₋ₙ(NMe2)ₙ, in the gas", "The ions of BMe₃₋ₙ(OH)ₙ, in the gas", "The ions of BMe₃₋ₙ(OMe)ₙ, in the gas", "The ions of BMe₃₋ₙ(OEt)ₙ, in the gas", "The ions of BMe₃₋ₙ(OiPr)ₙ, in the gas", "The ions of BMe₃₋ₙ(SMe)ₙ, in the gas"], "method": {"structure": "The lowest form found of the neutral, a singlet, from starts that the learned potential OrbMol-v2 proposed. It was relaxed in ωB97X-D3(BJ), in PySCF.", "cross_section": "The binary-encounter-Bethe (BEB) model of Kim and Rudd (Phys. Rev. A 50, 3954), a formula with no fitted constant, on the binding and kinetic energies of Hartree–Fock orbitals from PySCF 2.15.1. Those are in def2-TZVP. The level with the largest share (100%) of the orbital that ωB97X-D3(BJ)'s ion lacks is moved to ωB97M-V's vertical ionisation energy, as is any that lies above that, and the others keep Hartree–Fock's energies, which are often too deep. The rates depend strongly on those levels, so they're rougher than the peak. It's the total over all the ions that a collision gives, but leaves out excitation followed by autoionisation. Orbitals of like energies are listed together.", "on_G₀W₀'s_levels": "The same sum, on ωB97X-D3(BJ)'s orbitals in that basis, with their binding energies from PySCF's G₀W₀ (density-fitted, by analytic continuation), and with no level moved. Each estimates a band of the photoelectron spectrum, without spin–orbit coupling, though beyond about 20 eV a real band often breaks up into satellites. Levels that DFT puts deeper than 40 eV only keep DFT's energies, and are marked so. A level's make-up is Löwdin's, in the free atoms' orbitals.", "dipole_and_polarisability": "ωB97M-V without its VV10 term, in PySCF, with all electrons in x2c-TZVPPall and diffuse functions. The polarisability is the electronic part alone, from the dipole in small static fields."}, "checks_against_measurements": ["On 13 measured peak cross sections of main-group molecules (etchants, CO2 and halides of Si, Ga, Ge and Sn), BEB on Hartree–Fock's levels is off by a mean of 1.54 Å² (20.6%), and it misses the limits that were set beforehand (20% in values, 50% in their differences, and 85% of those with the right sign). Its mean signed error is -9.8%, and its largest is 3.71 Å². Its differences between related molecules are 38% off, and 10 of the 11 that are clearly not zero have the right sign. On those 13, BEB on G₀W₀'s levels is off by 22.7%, and misses the limits too. On 7 more (alcohols, oxides of nitrogen and C2H2), which are too few to judge, the two are off by 12.5% and 20.6%, or 16.1% and 19.5% with a rough value for SiMe4.", "The rates, and the cross sections away from the peak, aren't checked.", "On 240 measured photoelectron bands up to 20 eV, of 50 small closed-shell molecules with no metal (matched in order), G₀W₀ is off by a mean of 0.24 eV (1.6%) and at most 1.0 eV, which passes the limit of 3% that was set beforehand. On 58 measured first bands of closed shells, many with heavy atoms, G₀W₀ is off by a mean of 0.15 eV (1.3%) and at most 0.5 eV, which passes the limit of 3% that was set beforehand. Radicals' aren't checked.", "On 16 measured polarisabilities (of hydrides, halides, three metallocenes and OsO4), ωB97M-V is off by a mean of 0.31 Å³ (3.6%), which passes the limit of 6% that was set beforehand, as do its trends. It had no case like this one, so this counts as unchecked."], "vertical_ionisation_energy_eV": {"ωB97M-V": 10.82, "PBE0-D3(BJ)": 10.58, "r²SCAN-D4": 10.39, "B2GP-PLYP-D3(BJ)": 10.84, "CCSD(T)": 11.01}, "Hartree–Fock_orbitals_[binding_eV,kinetic_eV,electrons]": [[11.9, 32.6, 4, "moved to the ionisation energy"], [13.9, 27.5, 2], [14.2, 25.7, 4], [15.3, 23.9, 6], [16.5, 31.4, 2], [24.9, 33.7, 4], [26.5, 32.0, 2], [206.3, 296.6, 2], [304.5, 435.8, 6]], "BEB_cross_section_Å²": {"12 eV": 0.256, "15 eV": 1.07, "20 eV": 3.72, "30 eV": 7.46, "50 eV": 10.5, "70 eV": 11.1, "100 eV": 10.7, "200 eV": 8.38, "500 eV": 4.85, "1000 eV": 2.92}, "its_peak": {"eV": 72, "Å²": 11.1}, "BEB_rate_coefficient_for_Maxwellian_electrons_m³_per_s": {"kT = 2 eV": {"value": 1.8e-16, "with_the_methods'_highest_and_lowest_ionisation_energies": [1.6e-16, 2.2e-16]}, "kT = 3 eV": {"value": 1.7e-15, "with_the_methods'_highest_and_lowest_ionisation_energies": [1.6e-15, 1.9e-15]}, "kT = 5 eV": {"value": 1.3e-14, "with_the_methods'_highest_and_lowest_ionisation_energies": [1.2e-14, 1.4e-14]}, "kT = 10 eV": {"value": 7.3e-14, "with_the_methods'_highest_and_lowest_ionisation_energies": [7.1e-14, 7.6e-14]}}, "on_G₀W₀'s_levels": {"G₀W₀_levels_[binding_eV,kinetic_eV,electrons,make-up]": [[11.2, 33.3, 4, "63% C 2p"], [13.3, 28.2, 2, "56% C 2p, 41% H 1s"], [13.6, 26.3, 4, "58% C 2p, 39% H 1s"], [14.6, 24.3, 6, "58% C 2p, 31% H 1s"], [15.3, 32.2, 2, "61% C 2p, 20% B 2s"], [22.0, 34.6, 4, "49% C 2s, 34% H 1s"], [23.3, 32.5, 2, "49% C 2s, 32% H 1s"], [186.0, 296.2, 2, "99% B 1s", "DFT's"], [278.6, 435.4, 6, "99% C 1s", "DFT's"]], "BEB_cross_section_Å²": {"12 eV": 0.16, "15 eV": 1.15, "20 eV": 4.06, "30 eV": 8.11, "50 eV": 11.2, "70 eV": 11.8, "100 eV": 11.4, "200 eV": 8.84, "500 eV": 5.1, "1000 eV": 3.07}, "its_peak": {"eV": 71, "Å²": 11.8}, "BEB_rate_coefficient_for_Maxwellian_electrons_m³_per_s": {"kT = 2 eV": 1.7e-16, "kT = 3 eV": 1.8e-15, "kT = 5 eV": 1.4e-14, "kT = 10 eV": 7.8e-14}, "agreement": "Its first level, at 11.18 eV, is 3% above ωB97M-V's vertical ionisation energy. Its peak is 6% above that on Hartree–Fock's levels, and its rate at kT = 3 eV is 4% above theirs."}, "in_ωB97M-V": {"dipole_moment_D": 0.0, "mean_polarisability_Å³": 8.11}, "atoms_in_ωB97X-D3(BJ)_Å": "B 0.000 0.000 0.000; C 1.086 -0.206 -1.124; H 1.799 0.639 -1.080; H 0.630 -0.140 -2.128; H 1.663 -1.141 -1.058; C -0.104 -1.027 1.192; H 0.863 -1.060 1.728; H -0.897 -0.820 1.927; H -0.245 -2.050 0.800; C -0.978 1.234 -0.067; H -1.018 1.764 0.900; H -2.004 0.851 -0.226; H -0.764 1.963 -0.864", "run_times": ["ωB97X-D3(BJ) relaxations of a neutral species, with its vibrations, and its single points in four functionals and with spin–orbit coupling, and its ions at that structure, its Hartree–Fock orbitals and its dipole in small fields, in PySCF (13 atoms): 240 s on 4 vCPUs (AMD EPYC).", "ωB97X-D3(BJ) single points of a neutral and its cation, with the neutral's Hartree–Fock orbitals and G0W0 levels, in PySCF (13 atoms): 20 s on 4 vCPUs (Intel Xeon)."]}